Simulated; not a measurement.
{"formula": "AgGaSe2", "space_group": "I-42d", "property": "the elastic constants, and the bulk, shear and Young's moduli", "method": {"name": "small strains, starting from the crystal as relaxed in vdW-DF-cx", "program": "VASP 6.6.1", "run_in": "vdW-DF-cx", "as_run": ["VASP strained the relaxed crystal, in vdW-DF-cx."], "in_general": "The cell is strained slightly along each independent direction, its atoms are relaxed, and the elastic constants are read from the stresses, in the ground state's own method and magnetic order. The moduli are Hill's means for a dense polycrystal at 0 K. They say how a perfect crystal gives at first, and nothing of when it yields or breaks. Our DFT code, VASP or ABINIT gives the forces and stresses, and our own scripts fit the constants to them. Outside our DFT code they also relax the atoms, and they correct VASP's stress for its cutoff."}, "notes": ["VASP strained the relaxed crystal, in vdW-DF-cx."], "caution": "Some of these results are doubtful; see the notes after them.", "values": {"bulk_modulus_in_GPa": null, "shear_modulus_in_GPa": null, "Young's_modulus_in_GPa": null}, "structure": {"cell": {"a": 5.961, "c": 11.094}, "sites": [["Ag", "4a", 0, 0, 0], ["Ga", "4b", 0, 0, 0.5], ["Se", "8d", 0.2758, 0.25, 0.125]], "relaxed_in": "vdW-DF-cx", "starting_structure": "a measured one from the Crystallography Open Database"}, "notes_on_the_results": {"notes": ["Stiffness: a strain of about 1% moves atoms by up to 0.18 Å, too far for the stresses to be taken as linear in it, so there are no reliable elastic constants. The crystal is very soft along that motion, or unstable. Atoms of the site Ag move furthest, one of them roughly along [210], under the strain ε₂ = −1%, ε₅ = +1.5% (x along a and y in the plane of a and b).", "A linear fit to the stresses all the same gives, in GPa, C₁₁ = 70.6, C₁₂ = 45.1, C₁₃ = 48.5, C₃₃ = 66.0, C₄₄ = 9.1, C₆₆ = 25.2 (atoms relaxed under strains of about 1%, x along a and y in the plane of a and b). Hill's mean of those gives a bulk modulus of 54.6 GPa and a shear modulus of 12.1 GPa. These numbers may be far off, and don't count as results."]}, "run_times": {"this_calculation": ["The learned potential PET-OMat, finite-difference Hessian to precondition DFT's relaxation, 4 runs (8 atoms): 8 s each on 4 vCPUs (AMD EPYC), summing to 32 s.", "VASP, vdW-DF-cx relaxation in a fixed cell for the elastic constants, 4 runs (8 atoms, 12×12×12 k-mesh): from 10 min (3 steps) to 2.1 h (7 steps) on 16 vCPUs, summing to 3.8 h.", "Together these used 61 vCPU-hours."]}}